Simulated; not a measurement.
{"formula": "MoPd5", "space_group": "Cmmm", "property": "magnetic ground state among collinear orders", "method": {"name": "r²SCAN", "program": "dft", "known_error": "On metals with no moment on V to Ni or in an f shell in our tests, it told rightly whether a magnet has a net moment or is an antiferromagnet in 4 of 7, gave moments to 7 of 18 that have no magnetic order, and made weak magnets' moments several times too large. Its competing phases and elements may have used any of our builds. Put on one zero, their energies agreed within 0.13 meV per atom in nine of ten, but about one magnetic run in fifty ended in another state."}, "notes": ["The moments are spins alone, and a site's is that within a sphere whose radius is about 0.4 of its atom's shortest bond.", "r²SCAN can give a metal moments that are too large, or that the real one lacks, and can choose the wrong order."], "caution": "Some of these results are doubtful; see the notes after them.", "structure": {"cell": {"a": 3.927, "b": 11.655, "c": 3.913}, "sites": [["Mo", "2a", 0, 0, 0], ["Pd", "2c", 0.5, 0, 0.5], ["Pd", "4i", 0, 0.3403, 0], ["Pd", "4j", 0, 0.1633, 0.5]], "relaxed_in": "r²SCAN", "starting_structure": "a calculated one from the Alexandria database"}, "values": {"magnetic_order": "antiferromagnetic", "kind_of_order_is_decided_in_this_method": true, "net_moment_μB_per_formula_unit": 0.0, "site_moments_μB": {"Mo": [0.68, -0.68]}, "list_of_orders": [{"order": "the ground state's order (spins opposed in all of the Mo–Mo pairs at 3.92 Å and half at 6.15 Å)", "energy_meV_per_magnetic_atom": -9.2}, {"order": "spins opposed in none of the Mo–Mo pairs at 3.92 Å and all at 6.15 Å (0.3 μB on Mo)", "energy_meV_per_magnetic_atom": -1.7}, {"order": "parallel spins (0.3 μB on Mo)", "energy_meV_per_magnetic_atom": 0}, {"order": "no moments", "energy_meV_per_magnetic_atom": 4.0}]}, "ground_state": {"method": "r²SCAN", "program": "dft", "energy_above_hull_meV_per_atom": 31}, "notes_on_the_results": {"notes": ["By their coarse meshes of k-points, the list's energies can be several meV off.", "Spins are opposed in all of the Mo–Mo pairs at 3.92 Å and in none at 5.54 Å. The spins form alternating (111) layers, 2.7 Å apart.", "This is the lowest state found from seven collinear starts. The list's distances and energies, per Mo, are from rougher runs with fewer k-points, on the structure relaxed from parallel spins. With the two compared states relaxed and with the full k-points, this state lies 10.7 meV per Mo below parallel spins."]}}